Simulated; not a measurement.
{"material": "amorphous SiO₂/largely crystalline HfO₂ with an oxide layer of 75% Y and 25% Nb", "family": "dipole layers between amorphous silica and largely crystalline hafnia", "design": {"dopant": "Nb", "codopant": "Y", "share": 75}, "added_cations_1e14_per_cm2": {"Nb": 1.81, "Y": 5.44}, "method": "Learned potentials made this structure. NEP89 quenched the two films, and PET-MAD relaxed them, and then, with every mass set to 25 u, melted the middle of the stack at 5000 K, held it at 3200 K for 4.5 ps, cooled it to 1400 K in 9 ps and then to 100 K, and relaxed it. r²SCAN at 500 eV (PAW, Γ point, dipole correction) then relaxed it for up to 12 steps, towards 0.12 eV/Å. Atoms tagged 0 stayed where the potentials put them, and those tagged 2 moved as one body. The undoped stacks' and crystalline oxides' values were calculated beforehand in the DFT code, with the same PAW files. A threshold shift is the vacuum step of a blank, which is the same stack with a layer of HfO₂, less this stack's.", "check_against_measurements": "This method missed its check: for six elements, differences between mean shifts were 0.32 V off, where 0.25 was allowed and predicting no change gives 0.44. That supports a large change's direction, and not its size. The other quantities are unchecked. No measured shift was compared for Nb. Measured with Y alone, in other stacks: −0.14 V for 0.1 nm of its oxide, and −0.22 V for 0.7 nm (Zheng et al., IEEE Transactions on Electron Devices, 2022).", "limits": "There is no silicon channel, gate metal or fixed charge, and the layer was put at the interface by hand. The potentials have no explicit long-range electrostatics. PET-MAD's energies favour large dipoles more than r²SCAN's do, so it probably exaggerates differences between layers. The slab's free faces can set its gap. The melt's height is fixed by an assumed volume for each oxide, which the added thickness mostly repeats.", "note": "This is one small glass. Its step scatters from glass to glass by 0.6 to 1.2 V, depending on the layer, so only the mean of many is a prediction. A state's shares are as the DFT code divides it among the atoms, and another division would give other shares.", "zero_of_the_shifts": "The blank only adds HfO₂ to HfO₂, which should shift nothing, yet its vacuum step lies 0.26 ± 0.05 V from that of the stack with no layer, for an unknown cause. So the zero of these shifts is unsure by about that much, and those from the blank were mostly more negative than the measured ones.", "threshold_shift_of_all_cells_V": {"mean": -0.374, "standard_error": 0.071, "cells": 128, "mean_from_the_stack_with_no_layer": -0.109}, "r2SCAN": {"vacuum_step_hafnia_less_silica_eV": -1.858, "slab_gap_eV": 3.75, "highest_filled_state_shares": {"O": 0.96, "Si": 0.02, "Hf": 0.0, "Y": 0.02, "Nb": 0.0}, "lowest_empty_state_shares": {"O": 0.33, "Si": 0.01, "Hf": 0.06, "Y": 0.02, "Nb": 0.59}, "threshold_shift_V": -0.086, "largest_force_left_eV_per_angstrom": 0.061, "dopants": {"Nb": {"effective_coordination_number": 4.9, "oxygen_bond_angstrom": 1.945, "share_of_its_oxygens_on_Si": 0.09, "share_of_its_oxygens_on_Hf": 0.73}, "Y": {"effective_coordination_number": 5.68, "oxygen_bond_angstrom": 2.278, "share_of_its_oxygens_on_Si": 0.64, "share_of_its_oxygens_on_Hf": 0.32}}, "Si_O_Si_bridges": 40, "oxygens_on_one_Si": 16, "O_O_bonds": 0}, "structure_from_the_learned_potentials": {"cell_angstrom": [10.5, 10.5, 30.0], "elements": "O O O O O Si Si O Si Si Si Si O O O O O O Si O O O Si O Si Si O Si Si O O O O O O Si O O O O Si O O O O Si Si Si O O O Si Si Si O O O O O O O Si O O O Si O O Si Si O O Hf Hf O Hf Hf O Hf O O O O O Hf O O O O Hf O O Hf Hf Hf Hf Hf O Hf O O Hf Hf O O O O O O O O Hf O O Hf O Hf O O O O O Hf O O Hf O O O O O Hf O O O O Hf O Hf O O O Hf O Y O O Y Y O Y Nb O Y O Y O O O O O O O O O Nb", "tags": "1110001010101101001111000100110001011100111010110101001111011100011100002121211222111211111221211111222121112222222222212111111221222111211212221111111111111111111111", "positions_angstrom": [[7.321, 0.326, 10.328], [1.112, 7.827, 10.001], [8.833, 9.279, 14.55], [3.056, 2.138, 5.622], [9.836, 2.84, 7.915], [6.588, 8.017, 8.871], [7.092, 5.825, 14.248], [6.633, 6.939, 7.667], [2.669, 8.212, 9.653], [5.746, 5.693, 7.179], [6.02, 3.49, 11.603], [9.728, 3.36, 6.36], [9.765, 9.967, 10.772], [4.875, 3.891, 12.656], [7.892, 8.933, 8.717], [3.103, 1.957, 13.277], [4.562, 0.267, 6.789], [6.863, 2.815, 7.855], [7.701, 6.229, 11.219], [10.475, 1.252, 12.7], [6.764, 2.136, 12.131], [6.721, 7.226, 10.332], [1.737, 2.535, 6.456], [1.404, 1.349, 7.532], [3.181, 6.99, 7.035], [0.327, 6.39, 10.25], [0.522, 5.616, 8.864], [4.098, 9.515, 7.656], [7.591, 10.319, 14.431], [1.927, 10.426, 11.712], [2.936, 9.624, 8.807], [5.341, 8.984, 8.545], [10.031, 4.957, 6.485], [7.975, 6.565, 15.402], [1.696, 6.51, 6.634], [0.415, 0.554, 11.298], [3.485, 8.442, 11.04], [1.31, 7.027, 13.609], [3.284, 7.019, 8.669], [5.412, 4.876, 8.541], [3.581, 3.439, 13.574], [0.566, 1.596, 10.046], [7.068, 4.703, 11.228], [1.871, 3.975, 7.224], [1.067, 5.561, 11.402], [6.883, 3.196, 6.26], [0.253, 9.211, 16.93], [1.213, 5.522, 13.039], [3.531, 8.483, 6.533], [9.363, 10.081, 17.221], [0.426, 2.668, 5.5], [3.516, 9.812, 11.94], [5.512, 3.273, 8.655], [0.095, 1.511, 8.487], [9.216, 6.465, 10.614], [1.337, 9.817, 15.931], [7.393, 4.229, 14.455], [7.851, 6.505, 12.843], [6.562, 4.777, 6.13], [4.841, 0.188, 11.466], [6.997, 10.204, 12.904], [8.606, 10.13, 9.579], [9.449, 0.382, 8.389], [4.343, 6.039, 6.455], [8.344, 2.953, 5.652], [6.43, 0.583, 11.68], [5.392, 2.935, 10.205], [3.567, 9.525, 13.535], [0.892, 5.282, 7.325], [4.426, 1.811, 6.413], [4.299, 2.592, 7.836], [5.72, 2.302, 5.565], [7.393, 1.842, 24.07], [0.354, 2.764, 20.434], [2.14, 0.699, 24.49], [0.489, 8.081, 20.316], [3.893, 1.849, 24.07], [5.667, 9.49, 20.828], [8.992, 0.375, 19.062], [2.138, 5.953, 24.498], [0.39, 3.102, 22.491], [9.14, 8.392, 24.439], [3.938, 9.519, 18.844], [0.229, 4.034, 18.884], [3.974, 2.902, 20.44], [5.645, 0.699, 24.493], [7.556, 4.271, 18.728], [2.168, 6.958, 20.594], [0.298, 1.438, 18.663], [7.331, 3.005, 20.346], [9.08, 1.779, 20.585], [0.388, 5.628, 22.683], [3.888, 7.103, 24.067], [2.269, 0.365, 19.01], [9.141, 9.76, 22.961], [5.695, 6.024, 18.272], [7.418, 8.104, 20.338], [4.038, 1.491, 18.934], [9.168, 5.51, 19.248], [7.716, 6.862, 18.559], [9.138, 5.951, 24.5], [0.39, 1.845, 24.07], [5.642, 9.764, 22.965], [3.603, 3.942, 18.747], [5.64, 5.955, 24.497], [0.876, 9.235, 18.513], [0.755, 2.306, 15.176], [2.117, 4.259, 20.811], [7.393, 0.377, 22.672], [5.64, 3.141, 24.445], [9.141, 3.137, 24.453], [2.14, 9.766, 22.961], [2.137, 8.394, 24.433], [0.39, 8.354, 22.48], [7.391, 7.1, 24.07], [0.39, 0.381, 22.675], [9.14, 4.51, 22.978], [7.4, 3.1, 22.491], [5.637, 8.395, 24.439], [2.102, 9.528, 20.743], [3.891, 8.355, 22.481], [7.913, 1.35, 14.903], [2.101, 5.405, 19.08], [7.363, 1.561, 18.672], [9.38, 3.321, 16.508], [5.649, 0.281, 19.232], [9.147, 6.996, 20.662], [7.395, 8.349, 22.483], [3.889, 5.627, 22.684], [5.708, 7.021, 20.195], [3.894, 0.381, 22.677], [5.64, 4.515, 22.975], [2.142, 3.14, 24.445], [6.436, 9.57, 15.373], [9.101, 4.29, 20.873], [5.364, 1.734, 16.796], [0.389, 7.102, 24.067], [5.618, 4.187, 20.808], [3.886, 8.057, 20.276], [9.139, 0.694, 24.491], [9.245, 9.535, 20.608], [7.392, 5.627, 22.684], [2.138, 4.513, 22.974], [3.892, 3.102, 22.488], [9.406, 2.935, 14.091], [5.649, 7.437, 16.936], [5.746, 1.675, 20.678], [7.196, 3.026, 16.566], [4.78, 8.185, 14.992], [5.605, 6.443, 14.193], [9.799, 7.305, 14.335], [4.017, 2.944, 16.995], [3.732, 6.589, 18.69], [7.804, 8.33, 16.738], [2.476, 4.588, 13.358], [1.72, 0.586, 14.12], [7.286, 9.489, 18.799], [3.887, 3.438, 15.198], [0.394, 6.565, 18.868], [2.115, 1.709, 20.518], [10.308, 4.934, 13.666], [10.135, 7.785, 16.49], [2.364, 1.763, 17.209], [1.795, 4.413, 16.995], [5.472, 4.382, 17.093], [0.707, 2.933, 16.978]]}, "structure_after_r2SCAN": {"cell_angstrom": [10.5, 10.5, 30.0], "elements": "O O O O O Si Si O Si Si Si Si O O O O O O Si O O O Si O Si Si O Si Si O O O O O O Si O O O O Si O O O O Si Si Si O O O Si Si Si O O O O O O O Si O O O Si O O Si Si O O Hf Hf O Hf Hf O Hf O O O O O Hf O O O O Hf O O Hf Hf Hf Hf Hf O Hf O O Hf Hf O O O O O O O O Hf O O Hf O Hf O O O O O Hf O O Hf O O O O O Hf O O O O Hf O Hf O O O Hf O Y O O Y Y O Y Nb O Y O Y O O O O O O O O O Nb", "tags": "1110001010101101001111000100110001011100111010110101001111011100011100002121211222111211111221211111222121112222222222212111111221222111211212221111111111111111111111", "positions_angstrom": [[7.309, 0.436, 10.209], [1.11, 7.879, 9.962], [8.801, 9.417, 14.375], [3.056, 2.138, 5.622], [9.836, 2.84, 7.915], [6.588, 8.017, 8.871], [7.136, 5.968, 14.142], [6.633, 6.939, 7.667], [2.676, 8.217, 9.64], [5.746, 5.693, 7.179], [6.081, 3.575, 11.539], [9.728, 3.36, 6.36], [9.728, 9.986, 10.764], [4.952, 4.108, 12.538], [7.892, 8.933, 8.717], [3.125, 2.174, 12.968], [4.562, 0.267, 6.789], [6.863, 2.815, 7.855], [7.745, 6.275, 11.153], [10.487, 1.29, 12.639], [6.756, 2.198, 12.081], [6.712, 7.243, 10.322], [1.737, 2.535, 6.456], [1.404, 1.349, 7.532], [3.181, 6.99, 7.035], [0.35, 6.439, 10.211], [0.522, 5.616, 8.864], [4.098, 9.515, 7.656], [7.574, 10.47, 14.236], [1.922, 10.455, 11.63], [2.936, 9.624, 8.807], [5.341, 8.984, 8.545], [10.031, 4.957, 6.485], [8.044, 6.681, 15.291], [1.696, 6.51, 6.634], [0.398, 0.562, 11.256], [3.494, 8.455, 11.025], [1.332, 7.187, 13.471], [3.284, 7.019, 8.669], [5.412, 4.876, 8.541], [3.645, 3.606, 13.39], [0.557, 1.622, 10.032], [7.183, 4.726, 11.141], [1.871, 3.975, 7.224], [1.134, 5.618, 11.336], [6.883, 3.196, 6.26], [0.284, 9.478, 16.683], [1.269, 5.659, 12.966], [3.531, 8.483, 6.533], [9.425, 10.385, 16.933], [0.426, 2.668, 5.5], [3.522, 9.879, 11.835], [5.512, 3.273, 8.655], [0.095, 1.511, 8.487], [9.247, 6.532, 10.556], [1.405, 10.035, 15.708], [7.41, 4.364, 14.286], [7.9, 6.605, 12.75], [6.562, 4.777, 6.13], [4.818, 0.26, 11.304], [6.963, 10.262, 12.735], [8.586, 10.151, 9.553], [9.449, 0.382, 8.389], [4.343, 6.039, 6.455], [8.344, 2.953, 5.652], [6.394, 0.675, 11.543], [5.405, 2.952, 10.198], [3.606, 9.698, 13.44], [0.892, 5.282, 7.325], [4.426, 1.811, 6.413], [4.299, 2.592, 7.836], [5.72, 2.302, 5.565], [7.447, 2.255, 23.737], [0.398, 3.129, 20.122], [2.194, 1.111, 24.156], [0.553, 8.422, 20.029], [3.947, 2.261, 23.736], [5.714, 9.886, 20.476], [9.058, 0.722, 18.755], [2.192, 6.365, 24.164], [0.444, 3.514, 22.158], [9.194, 8.804, 24.106], [3.985, 9.847, 18.488], [0.279, 4.37, 18.557], [4.004, 3.254, 20.137], [5.699, 1.111, 24.16], [7.616, 4.656, 18.42], [2.247, 7.343, 20.273], [0.362, 1.764, 18.384], [7.398, 3.368, 20.013], [9.13, 2.146, 20.284], [0.442, 6.04, 22.349], [3.942, 7.515, 23.734], [2.28, 0.69, 18.752], [9.195, 10.172, 22.627], [5.828, 6.226, 18.106], [7.476, 8.493, 20.034], [4.015, 1.811, 18.683], [9.251, 5.885, 18.949], [7.774, 7.205, 18.333], [9.192, 6.363, 24.167], [0.444, 2.258, 23.737], [5.696, 10.176, 22.631], [3.537, 4.201, 18.426], [5.694, 6.367, 24.163], [0.903, 9.552, 18.258], [0.841, 2.569, 14.899], [2.163, 4.65, 20.501], [7.447, 0.79, 22.339], [5.694, 3.553, 24.111], [9.195, 3.549, 24.119], [2.194, 10.178, 22.628], [2.191, 8.806, 24.1], [0.444, 8.766, 22.147], [7.445, 7.512, 23.736], [0.444, 0.793, 22.341], [9.194, 4.922, 22.644], [7.454, 3.512, 22.158], [5.691, 8.807, 24.106], [2.161, 9.913, 20.442], [3.945, 8.767, 22.148], [7.906, 1.504, 14.68], [2.166, 5.764, 18.766], [7.482, 1.936, 18.355], [9.422, 3.487, 16.239], [5.704, 0.669, 18.801], [9.224, 7.371, 20.371], [7.449, 8.762, 22.15], [3.943, 6.039, 22.351], [5.786, 7.384, 19.938], [3.948, 0.793, 22.344], [5.694, 4.927, 22.641], [2.196, 3.552, 24.111], [6.422, 9.769, 15.209], [9.167, 4.668, 20.554], [5.46, 1.806, 16.736], [0.443, 7.514, 23.733], [5.654, 4.59, 20.423], [3.983, 8.417, 19.942], [9.193, 1.106, 24.157], [9.283, 9.912, 20.314], [7.446, 6.039, 22.35], [2.192, 4.925, 22.64], [3.946, 3.515, 22.154], [9.453, 3.058, 13.878], [5.734, 7.595, 16.731], [5.807, 2.067, 20.273], [7.25, 3.199, 16.286], [4.805, 8.32, 14.847], [5.654, 6.582, 14.068], [9.831, 7.464, 14.178], [4.114, 3.098, 16.815], [3.849, 6.843, 18.449], [7.84, 8.574, 16.501], [2.573, 4.8, 13.333], [1.827, 0.803, 13.963], [7.344, 9.845, 18.472], [4.042, 3.456, 14.99], [0.47, 6.909, 18.583], [2.145, 2.079, 20.241], [10.358, 5.073, 13.562], [10.162, 8.04, 16.294], [2.396, 2.041, 16.913], [1.792, 4.768, 16.632], [5.509, 4.525, 16.931], [0.776, 3.253, 16.675]]}, "run_times": ["melt and quench of 2 cells with the learned potential PET-MAD, 64 runs (166 atoms): 2,129 to 5,341 s each on 4 vCPUs (AMD EPYC, Intel Xeon).", "r²SCAN relaxation, 128 runs (166 atoms): 112 to 781 s each on 16 vCPUs (AMD EPYC, Intel Xeon).", "HSE06 single point, 4 runs (166 atoms): 390 to 720 s each on 16 vCPUs (AMD EPYC, Intel Xeon)."]}